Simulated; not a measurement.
{"property": "hyperfine couplings of a paramagnetic defect, as ESR and ENDOR would see them", "host": "3C-SiC", "formula": "SiC", "defect": "Zn on a site of Si", "symbol": "Zn_Si", "charge": -1, "spin_S": "1/2", "method": "Every coupling is calculated by DFT, and not measured, in the plane-wave PAW program VASP 6.6.1 (a patched build), with the tensors as in Szász, Hornos, Marsman and Gali (Phys. Rev. B 88, 075202). Each is under its method's name: the screened hybrid HSE06; DD-PBE0, an unscreened hybrid with a share of 1/ε∞ = 0.153 of exact exchange (with ε∞ from r²SCAN in our DFT code); the meta-GGA r²SCAN; or the GGA PBEsol. With less exact exchange a trapped carrier tends to spread further. The cell has 216 sites, on r²SCAN's lattice from our DFT code, with the Γ point alone, a cutoff of 400 eV and the PAW files C, Si_GW and Zn_GW. The starting structure and the spin came from an earlier search over sites, shapes and spins, in r²SCAN and HSE06 in our DFT code. HSE06 relaxed it at that spin, aiming at forces under 0.05 eV/Å. Each method was then made self-consistent at that one structure and spin, from HSE06's orbitals. The contact term includes VASP's perturbative term for the core's polarisation at C, which VASP finds with a GGA's potential in every method. It leaves out the frozen core's polarisation at Si and Zn. The calculation is scalar-relativistic, with no spin–orbit coupling, and so has no g shift and no orbital term. It has no vibrations either. Nuclear spins, moments and abundances are from EasySpin's table, after Stone (IAEA INDC(NDS)-0658 and 0650). For Zn the quadrupole moment is from Stone's later table (INDC(NDS)-0833).", "lab_check": "For nuclei other than transition-metal guests' own, the method passed its check against 73 measured couplings of 45 centres: HSE06's median error in a coupling's size was 7%, with 65 within 30%. DD-PBE0's was 7%, r²SCAN's 10% and PBEsol's 19%. HSE06's median error in 16 measured quadrupole couplings' sizes was 8%, and 58 of 71 centres had the point group of their source's model. Signs weren't checked, and many of the measured values were read from abstracts or from others' tables. Another 8 measured centres have no finished calculation.", "known_error": "In tests in HSE06 on a few centres, the largest coupling of the atom with the most spin changed by up to 7% in a cell twice as large (5 centres, in SiC, AlN, Si₃N₄ and HfO₂), by up to 3% with a higher cutoff and finer grids (9 centres), and by under 1% when relaxed further (10). In the first two of those tests, weaker couplings changed by up to 11% and 6%. All of those were at the Γ point. For five more centres in smaller cells of InGaZnO₄, In₂O₃ and ZnO, three of them at a mean-value point, the higher cutoff and finer grids changed none by over 4%. In narrower gaps the spin reaches further, and the errors are larger: for Se⁺ in Si, in PBEsol, 512 sites on a mesh changed the nearest Si's coupling by about 20%, and a weaker one by over a factor of two. Each PAW file was tested on a few small radicals or free ions, against all-electron X2C in PySCF in the same functional, with the coupling's operator by our own code. Each isotope below has VASP's error in a for the worst test with s-like spin, and for the worst with pure p or d spin, whose a comes from polarisation alone, where there was such a test. Those errors are percentages of the all-electron HSE06 value, and a positive one lies on the side away from zero. With p or d spin, much of r²SCAN's and PBEsol's difference from HSE06 in a is this error in the core's treatment, so b and the atoms' spins compare the functionals more fairly. The field gradients weren't tested in that way. Quadrupole couplings of B, Zn, Ga, Ge and In may be somewhat off. Searching 47 defects again, with three times the random moves, found a state that was over 0.1 eV lower at 5 of their 154 stable charges (3%), all in oxides.", "definitions": "Couplings are for H = S·A·I, with the state's whole spin S, and include the sign of the isotope's magnetic moment. The isotropic part a is the contact term. The axial part b is half of the dipolar principal value of largest size, so an axial tensor has a + 2b along its axis and a − b across it. At g = 2, 28.0 MHz splits a line by 1 mT. Vzz is the electric field gradient's principal value of largest size, and η is |Vxx − Vyy|/|Vzz|. In the methods other than HSE06, b and Vzz are from the principal values whose axes lie nearest to HSE06's. An atom's spin is the net spin, in electrons, of all the space that is nearer to it than to any other atom, so a vacancy's is shared among its neighbours. The parts by angular momentum are those within its PAW sphere, which misses much of a diffuse orbital and can take in some of a neighbour's. Places are in Å from the defect's middle. They and the axes are in the Cartesian frame of the primitive cell below. A small v is a vacancy.", "notes": ["No mesh was run in this host to show the one k-point's error. In most centres in 4H-SiC a mesh moves some shell's coupling by over a tenth in PBEsol, so some here are probably as rough."], "structure_in_HSE06": {"in_words": "One Zn lies on a 4-fold site of Si, with 4 C at 2.01 to 2.19 Å.", "atoms_as_element_x_y_z_spin": ["Zn 0.00 0.00 0.00 0.08", "C -1.11 -1.25 1.11 0.05", "C 1.25 1.11 1.11 0.05", "C -1.11 1.11 -1.25 0.05", "C 1.26 -1.26 -1.26 0.51"]}, "spin_on_all_atoms_by_element": {"HSE06": {"C": 0.88, "Si": 0.04, "Zn": 0.07}, "DD-PBE0": {"C": 0.87, "Si": 0.05, "Zn": 0.08}, "r²SCAN": {"C": 0.89, "Si": 0.04, "Zn": 0.08}, "PBEsol": {"C": 0.84, "Si": 0.08, "Zn": 0.08}}, "isotopes": {"⁶⁷Zn": {"I": "5/2", "γ/2π_MHz/T": 2.669, "Q_barn": 0.122, "natural_abundance_percent": 4.1, "tests_on_radicals": {"with s-like spin": {"all_electron_a_in_HSE06_MHz": 577, "VASP's_error_percent": {"HSE06": -2, "r²SCAN": -1, "PBEsol": 0}}, "VASP's_error_in_b_in_HSE06_percent": 3}}, "¹³C": {"I": "1/2", "γ/2π_MHz/T": 10.708, "natural_abundance_percent": 1.07, "tests_on_radicals": {"with s-like spin": {"all_electron_a_in_HSE06_MHz": 288, "VASP's_error_percent": {"HSE06": 1, "r²SCAN": 9, "PBEsol": 5}}, "with pure p spin": {"all_electron_a_in_HSE06_MHz": 83.2, "VASP's_error_percent": {"HSE06": 5, "r²SCAN": 40, "PBEsol": 19}}, "VASP's_error_in_b_in_HSE06_percent": 3}}, "²⁹Si": {"I": "1/2", "γ/2π_MHz/T": -8.465, "natural_abundance_percent": 4.6832, "tests_on_radicals": {"with s-like spin": {"all_electron_a_in_HSE06_MHz": -416, "VASP's_error_percent": {"HSE06": 1, "r²SCAN": -5, "PBEsol": 2}}, "with pure p spin": {"all_electron_a_in_HSE06_MHz": -145, "VASP's_error_percent": {"HSE06": 3, "r²SCAN": -15, "PBEsol": 8}}, "VASP's_error_in_b_in_HSE06_percent": -1}}}, "about_the_shells": "No symmetry was imposed on the runs. The approximate point group has those of the crystal's operations that keep the nearby atoms within 0.07 Å (0.2 Å in a flexible network, if its bonds match), and the main spins and their couplings within 15%, in HSE06 or on a mesh if one was run. Spins and tensors are averaged over it, since the supercell and its k-point often have less symmetry than the defect. Where they split like nuclei by more than that, the group found is too low. A shell is the nuclei of one element that lie about as far from the defect's middle and whose principal values match within about 5% of the largest, by symmetry or by chance. Its values are their mean, and its place, neighbours and axis are those of one of them. Only the defect's own atoms, those with the most spin and the most strongly coupled are given, and none that lies nearly as close to the defect's image in the next cell. The values are for one frozen structure, whose spin can be gathered on fewer atoms than ESR finds. A real centre that hops or tunnels between like distortions shows their average, and one on another of the host's sites may differ.", "approximate_point_group": "C3v", "shells": [{"nucleus": "⁶⁷Zn", "count": 1, "role": "the defect's own", "place_Å": "0.00 0.00 0.00", "from_the_nearest_atom_with_the_most_spin_Å": 2.19, "neighbours": "4 C at 2.01 to 2.19 Å", "spin_on_each_atom": {"HSE06": 0.075, "DD-PBE0": 0.077, "r²SCAN": 0.076, "PBEsol": 0.078}, "spin_in_its_sphere_in_HSE06": {"s": -0.007, "p": 0.044, "d": 0.031}, "isotropic_a_MHz": {"DD-PBE0": -30.8, "r²SCAN": -34.1}, "axial_b_MHz": {"HSE06": 11.4, "PBEsol": 10.4}, "principal_values_in_HSE06_MHz": [-48.2, -48.2, -14.0], "axis_of_b_in_HSE06": "0.58 -0.58 -0.58", "quadrupole_coupling_eQVzz/h_MHz": {"HSE06": 40.3, "DD-PBE0": 39.4, "r²SCAN": 39.3, "PBEsol": 35.7}, "η_in_HSE06": 0.0}, {"nucleus": "¹³C", "count": 1, "role": "the one with the most spin in HSE06", "place_Å": "1.26 -1.26 -1.26", "neighbours": "3 Si at 1.86 Å and 1 Zn at 2.19 Å", "spin_on_each_atom": {"HSE06": 0.51, "DD-PBE0": 0.473, "r²SCAN": 0.472, "PBEsol": 0.378}, "spin_in_its_sphere_in_HSE06": {"s": 0.017, "p": 0.27}, "isotropic_a_MHz": {"DD-PBE0": 47.6, "r²SCAN": 85.1}, "axial_b_MHz": {"HSE06": 47.9, "DD-PBE0": 44.9, "r²SCAN": 46.2, "PBEsol": 35.5}, "principal_values_in_HSE06_MHz": [151, 7.39, 7.39], "axis_of_b_in_HSE06": "0.58 -0.58 -0.58"}, {"nucleus": "²⁹Si", "count": 3, "place_Å": "0.03 -2.24 -2.24", "from_the_nearest_atom_with_the_most_spin_Å": 1.86, "neighbours": "4 C at 1.86 to 1.90 Å", "spin_on_each_atom": {"HSE06": 0.004, "DD-PBE0": 0.005, "r²SCAN": 0.003, "PBEsol": 0.008}, "spin_in_its_sphere_in_HSE06": {"s": -0.003, "p": -0.006, "d": 0.009}, "isotropic_a_MHz": {"DD-PBE0": 22.5, "r²SCAN": 23.3}, "axial_b_MHz": {"HSE06": 0.55, "DD-PBE0": 0.42, "r²SCAN": 0.5, "PBEsol": 0.16}, "principal_values_in_HSE06_MHz": [26.6, 25.2, 24.8], "axis_of_b_in_HSE06": "0.75 -0.46 -0.46"}, {"nucleus": "¹³C", "count": 3, "place_Å": "3.33 -3.33 -1.14", "from_the_nearest_atom_with_the_most_spin_Å": 2.93, "neighbours": "4 Si at 1.88 to 1.90 Å", "spin_on_each_atom": {"HSE06": 0.045, "DD-PBE0": 0.046, "r²SCAN": 0.046, "PBEsol": 0.046}, "spin_in_its_sphere_in_HSE06": {"s": 0.003, "p": 0.027}, "isotropic_a_MHz": {"DD-PBE0": 12.2, "r²SCAN": 15.8}, "core's_part_of_a_in_HSE06_MHz": -5.3, "axial_b_MHz": {"HSE06": 5.0, "DD-PBE0": 5.05, "r²SCAN": 5.18, "PBEsol": 4.99}, "principal_values_in_HSE06_MHz": [23.5, 8.57, 8.37], "axis_of_b_in_HSE06": "0.67 -0.67 -0.32"}, {"nucleus": "¹³C", "count": 3, "place_Å": "-1.11 -1.25 1.11", "from_the_nearest_atom_with_the_most_spin_Å": 3.36, "neighbours": "3 Si at 1.82 to 1.84 Å and 1 Zn at 2.01 Å", "spin_on_each_atom": {"HSE06": 0.046, "DD-PBE0": 0.047, "r²SCAN": 0.048, "PBEsol": 0.048}, "spin_in_its_sphere_in_HSE06": {"s": 0.002, "p": 0.026}, "isotropic_a_MHz": {"DD-PBE0": 4.16, "r²SCAN": 6.88}, "core's_part_of_a_in_HSE06_MHz": -5.41, "axial_b_MHz": {"HSE06": 5.03, "DD-PBE0": 5.14, "r²SCAN": 5.25, "PBEsol": 5.04}, "principal_values_in_HSE06_MHz": [15.3, 0.3, 0.1], "axis_of_b_in_HSE06": "-0.71 -0.02 0.71"}, {"nucleus": "¹³C", "count": 3, "place_Å": "1.15 3.23 3.23", "from_the_nearest_atom_with_the_most_spin_Å": 6.35, "neighbours": "4 Si at 1.87 to 1.90 Å", "spin_on_each_atom": {"HSE06": 0.011, "DD-PBE0": 0.012, "r²SCAN": 0.013, "PBEsol": 0.015}, "spin_in_its_sphere_in_HSE06": {"s": 0.001, "p": 0.007}, "isotropic_a_MHz": {"DD-PBE0": 3.67, "r²SCAN": 4.87}, "core's_part_of_a_in_HSE06_MHz": -1.3, "axial_b_MHz": {"HSE06": 1.25, "DD-PBE0": 1.36, "r²SCAN": 1.46, "PBEsol": 1.6}, "principal_values_in_HSE06_MHz": [6.2, 2.47, 2.41], "axis_of_b_in_HSE06": "0.20 0.69 0.69"}, {"nucleus": "²⁹Si", "count": 3, "place_Å": "-2.12 -0.08 2.12", "from_the_nearest_atom_with_the_most_spin_Å": 4.93, "neighbours": "4 C at 1.84 to 1.90 Å", "spin_on_each_atom": {"HSE06": 0.007, "DD-PBE0": 0.008, "r²SCAN": 0.008, "PBEsol": 0.01}, "spin_in_its_sphere_in_HSE06": {"p": 0.003, "d": 0.003}, "isotropic_a_MHz": {"DD-PBE0": -3.06, "r²SCAN": -3.16}, "axial_b_MHz": {"HSE06": -1.38, "DD-PBE0": -1.48, "r²SCAN": -1.47, "PBEsol": -1.63}, "principal_values_in_HSE06_MHz": [-5.58, -1.56, -1.3], "axis_of_b_in_HSE06": "-0.54 0.65 0.54"}, {"nucleus": "²⁹Si", "count": 3, "place_Å": "2.23 -4.41 -2.23", "from_the_nearest_atom_with_the_most_spin_Å": 3.43, "neighbours": "4 C at 1.88 to 1.89 Å", "spin_on_each_atom": {"HSE06": -0.001, "DD-PBE0": -0.001, "r²SCAN": -0.001, "PBEsol": 0.0}, "spin_in_its_sphere_in_HSE06": {"p": -0.001}, "isotropic_a_MHz": {"DD-PBE0": 3.15, "r²SCAN": 3.83}, "axial_b_MHz": {"HSE06": -0.3, "DD-PBE0": -0.27, "r²SCAN": -0.31, "PBEsol": -0.21}, "principal_values_in_HSE06_MHz": [3.49, 2.68], "axis_of_b_in_HSE06": "-0.26 0.93 0.26"}], "agreement_between_methods": {"about": "Each is against HSE06. The overlap is 1 − Σ|s − s′|/Σ(|s| + |s′|) over all atoms, and is 1 where their spins are the same. The counts and the mean are over the shells above that have a principal value of 5 MHz or more in HSE06, and the mean is of the changes' sizes, in the principal value whose axis lies nearest to that of HSE06's largest.", "DD-PBE0": {"overlap_of_the_atoms'_spins": 0.96, "shells_with_the_same_sign_of_a": "7 of 7", "same_strongest_shell": true, "mean_change_in_the_largest_principal_value_percent": 8}, "r²SCAN": {"overlap_of_the_atoms'_spins": 0.96, "shells_with_the_same_sign_of_a": "7 of 7", "same_strongest_shell": true, "mean_change_in_the_largest_principal_value_percent": 13}, "PBEsol": {"overlap_of_the_atoms'_spins": 0.87, "shells_with_the_same_sign_of_a": "7 of 7", "same_strongest_shell": true, "mean_change_in_the_largest_principal_value_percent": 27}}, "host_crystal": {"space_group": "F-43m", "primitive_cell_Å": ["2.1783 -2.1783 0.0000", "-2.1783 0.0000 -2.1783", "2.1783 2.1783 0.0000"], "supercell_matrix": [[-3, 0, 3], [-3, 0, -3], [-3, -6, -3]], "nearest_image_Å": 13.1}, "run_times": ["a rough start in PBEsol or PBEsol+U, an HSE06 relaxation, and the couplings in HSE06 and then in the three other methods, in VASP (216 atoms): 8,171 s on 16 vCPUs (AMD EPYC)."]}